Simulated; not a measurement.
{"formula": "Mn(NH2SO3)2·4H2O", "space_group": "P2_1/c", "property": "effective masses", "method": {"name": "r²SCAN+U+rVV10 without spin–orbit coupling or phonons, as the bare bands' conductivity masses, averaged over each edge's carriers at 300 K", "program": "The DFT code and BoltzTraP2 26.3.1", "known_error": "We have no test on magnets or on crystals of molecules or on bands as narrow as its holes', whose masses depend strongly on the functional and the U, and whose real carriers often hop as small polarons."}, "notes": ["A carrier's mass is the harmonic mean over directions.", "The distance to the next band is the least at one k-point, among the states within 0.1 eV of the edge.", "A density-of-states mass is that of one band with both spins which would hold as many carriers.", "The moments are held in their order, which a real crystal may have lost at 300 K. Another order, even of nearly the same energy, can halve or double a heavy mass.", "Values are capped at 50 mₑ. A heavier mass is only rough, and the interpolation's noise can make it far too light.", "These masses can depend strongly on the U, and with the same U two codes differed by a quarter in one of our tests. Real carriers in such a crystal may hop as small polarons, which are left out.", "The remaining notes are on the crystal's structure and ground state.", "In our tests on oxides of divalent Mn or Ni, the gap in r²SCAN with a U was mostly too narrow, by up to 1.8 eV.", "r²SCAN+U+rVV10 can choose the wrong magnetic order, or give one to a crystal that really has none."], "caution": "The crystal's structure or ground state is in some doubt; see the notes after the results.", "structure": {"cell": {"a": 6.014, "b": 5.202, "c": 15.25, "beta": 91.97}, "sites": [["N", "4e", 0.2602, 0.0688, 0.3133], ["H", "4e", 0.1068, 0.1277, 0.2898], ["H", "4e", 0.2375, 0.7162, 0.1275], ["H", "4e", 0.2291, 0.5597, 0.0395], ["H", "4e", 0.3091, 0.1933, 0.4236], ["H", "4e", 0.4133, 0.2183, 0.0176], ["H", "4e", 0.3759, 0.1176, 0.2688], ["Mn", "2a", 0, 0, 0], ["S", "4e", 0.254, 0.7507, 0.3245], ["O", "4e", 0.0624, 0.7073, 0.3795], ["O", "4e", 0.2268, 0.7346, 0.0637], ["O", "4e", 0.2186, 0.6315, 0.2379], ["O", "4e", 0.2771, 0.2309, 0.4856], ["O", "4e", 0.4674, 0.6809, 0.3649]], "relaxed_in": "r²SCAN+U+rVV10 (U = 1.7 eV on Mn)", "starting_structure": "a calculated one from the Materials Project"}, "values": {"electron_mass_mₑ": 0.5, "electron_masses_by_direction_mₑ": {"at 15° from c": 0.5, "across that direction": 0.51}, "electron_density_of_states_mass_mₑ": 0.31, "effective_density_of_conduction_states_at_300_K_per_cm3": 4.4e+18, "conduction_bottom_at": "Γ", "distance_to_the_next_conduction_band_of_its_spin_eV": 0.59, "distance_to_the_conduction_bottom_of_the_other_spin_eV": 0.19, "hole_mass_mₑ": 9.9, "hole_masses_by_direction_mₑ": {"along b": 5.9, "along a": 8.2, "normal to the ab plane": "over 50"}, "hole_density_of_states_mass_mₑ": 5.2, "effective_density_of_valence_states_at_300_K_per_cm3": 3e+20, "valence_top_at": "Γ", "distance_to_the_next_valence_band_of_its_spin_eV": 0.0, "distance_to_the_valence_top_of_the_other_spin_eV": 1.51}, "ground_state": {"method": "r²SCAN+U+rVV10", "program": "dft", "energy_above_hull_meV_per_atom": 60, "magnetic_order": "ferromagnetic", "kind_of_order_is_decided_in_this_method": false}, "notes_on_the_results": {"notes": ["Holes, whose edge lies at Γ: 5.91 mₑ along b, 8.21 along a and 93 normal to the ab plane, with a harmonic mean of 9.95. Their density-of-states mass, that of one band with both spins which would hold as many carriers as all their valleys do, is 5.25 mₑ. At the edge's own wavevector, the next band of its spin lies 0.02 eV lower. Among the states within 0.1 eV of the edge, that vertical distance falls to zero. The other spin's edge lies about 1.51 eV lower.", "The remaining notes are on the crystal's structure and ground state.", "The magnetic order is undecided, since the lowest states are too close to rank with confidence.", "The gap depends on the order: in r²SCAN+U+rVV10 and on the same k-points, another state, with opposed spins and no net moment, has a gap that is 0.19 eV wider."]}, "run_times": {"this_property": ["r²SCAN+U+rVV10 single point with band energies, 6 runs (54 atoms, 96 k-points, spin-polarised): from 78 s (bands at 39 k-points) to 4.4 min (bands at 320 k-points) on 16 vCPUs (Intel Xeon), summing to 14 min.", "BoltzTraP2, band interpolation and Boltzmann transport (54 atoms, 8 bands, 426 irreducible k-points): 17 s on 4 vCPUs (AMD EPYC).", "Together these used 3.7 vCPU-hours."]}}